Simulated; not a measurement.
{"material": "amorphous SiO₂/largely crystalline HfO₂ with an oxide layer of 50% Al and 50% Bi", "family": "dipole layers between amorphous silica and largely crystalline hafnia", "design": {"dopant": "Bi", "codopant": "Al", "share": 50}, "added_cations_1e14_per_cm2": {"Al": 3.63, "Bi": 3.63}, "method": "Learned potentials made this structure. NEP89 quenched the two films, and PET-MAD relaxed them, and then, with every mass set to 25 u, melted the middle of the stack at 5000 K, held it at 3200 K for 4.5 ps, cooled it to 1400 K in 9 ps and then to 100 K, and relaxed it. r²SCAN at 500 eV (PAW, Γ point, dipole correction) then relaxed it for up to 12 steps, towards 0.12 eV/Å. Atoms tagged 0 stayed where the potentials put them, and those tagged 2 moved as one body. The undoped stacks' and crystalline oxides' values were calculated beforehand in the DFT code, with the same PAW files. A threshold shift is the vacuum step of a blank, which is the same stack with a layer of HfO₂, less this stack's.", "check_against_measurements": "This method missed its check: for six elements, differences between mean shifts were 0.32 V off, where 0.25 was allowed and predicting no change gives 0.44. That supports a large change's direction, and not its size. The other quantities are unchecked. Measured with Al alone, in other stacks: +40 mV for each 10¹⁴/cm² (Suarez-Segovia et al., IEEE Electron Device Letters), and +0.12 V for 0.56 nm of its oxide (Zheng et al., IEEE Transactions on Electron Devices, 2022). No measured shift was compared for Bi.", "limits": "There is no silicon channel, gate metal or fixed charge, and the layer was put at the interface by hand. The potentials have no explicit long-range electrostatics. PET-MAD's energies favour large dipoles more than r²SCAN's do, so it probably exaggerates differences between layers. The slab's free faces can set its gap. The melt's height is fixed by an assumed volume for each oxide, which the added thickness mostly repeats.", "note": "This is one small glass. Its step scatters from glass to glass by 0.6 to 1.2 V, depending on the layer, so only the mean of many is a prediction. A state's shares are as the DFT code divides it among the atoms, and another division would give other shares.", "zero_of_the_shifts": "The blank only adds HfO₂ to HfO₂, which should shift nothing, yet its vacuum step lies 0.26 ± 0.05 V from that of the stack with no layer, for an unknown cause. So the zero of these shifts is unsure by about that much, and those from the blank were mostly more negative than the measured ones.", "threshold_shift_of_all_cells_V": {"mean": -0.333, "standard_error": 0.073, "cells": 126, "mean_from_the_stack_with_no_layer": -0.07}, "r2SCAN": {"vacuum_step_hafnia_less_silica_eV": -2.636, "slab_gap_eV": 3.615, "highest_filled_state_shares": {"O": 0.93, "Si": 0.02, "Hf": 0.0, "Al": 0.01, "Bi": 0.04}, "lowest_empty_state_shares": {"O": 0.4, "Si": 0.0, "Hf": 0.59, "Al": 0.0, "Bi": 0.0}, "threshold_shift_V": 0.992, "largest_force_left_eV_per_angstrom": 0.077, "dopants": {"Al": {"effective_coordination_number": 4.38, "oxygen_bond_angstrom": 1.809, "share_of_its_oxygens_on_Si": 0.19, "share_of_its_oxygens_on_Hf": 0.69}, "Bi": {"effective_coordination_number": 3.24, "oxygen_bond_angstrom": 2.122, "share_of_its_oxygens_on_Si": 0.58, "share_of_its_oxygens_on_Hf": 0.25}}, "Si_O_Si_bridges": 43, "oxygens_on_one_Si": 10, "O_O_bonds": 0}, "structure_from_the_learned_potentials": {"cell_angstrom": [10.5, 10.5, 29.0], "elements": "O Si Si O O Si Si O O Si O O Si O O O O O Si O O O O O O O O O Si O O Si O O O Si Si O O O Si O O O Si O O Si O O Si Si Si O Si O O O O Si O O Si Si Si O Si Si O O O O O O Hf O Hf Hf O O O O Hf Hf O Hf O O O O O O Hf Hf O O Hf Hf O O Hf O O Hf Hf O O O O Hf Hf O O Hf O O Hf O O O O O Hf O O Hf O Hf O Hf O O O O Hf O O O Hf O O O O Hf Al Bi O O Bi Bi O Al O Bi O O O O Al O O O Al O", "tags": "01110100000101101000111101010101000000001111011110100011100101011101100111221122212122111222121122112212222111121121112212121211122222121122112111111111111111111111", "positions_angstrom": [[0.079, 10.281, 7.668], [7.051, 5.782, 11.14], [7.403, 6.623, 13.969], [1.121, 3.662, 9.819], [1.404, 2.57, 7.464], [7.037, 3.178, 9.2], [5.028, 10.358, 7.032], [2.867, 2.865, 5.354], [10.083, 4.404, 7.688], [9.795, 4.608, 6.076], [2.537, 8.238, 8.436], [3.474, 0.651, 13.594], [1.362, 2.436, 5.843], [9.099, 8.964, 11.647], [4.325, 10.245, 11.212], [9.0, 10.304, 5.509], [5.296, 2.937, 12.574], [5.268, 10.115, 8.612], [1.043, 3.939, 8.264], [8.203, 4.44, 5.725], [8.702, 9.102, 9.068], [5.544, 6.187, 11.63], [8.604, 2.933, 9.616], [0.777, 9.015, 10.155], [4.459, 1.349, 6.729], [0.714, 10.24, 12.611], [0.972, 0.906, 5.452], [4.644, 7.953, 9.967], [0.024, 10.211, 6.031], [1.074, 4.962, 12.156], [4.045, 9.175, 6.499], [4.56, 10.157, 12.861], [6.815, 3.069, 7.508], [0.403, 8.743, 5.509], [2.076, 5.134, 7.869], [9.358, 0.05, 8.72], [3.682, 5.298, 8.091], [0.218, 3.483, 5.316], [10.279, 6.094, 5.627], [7.656, 1.917, 5.39], [4.297, 6.579, 10.713], [0.715, 7.615, 12.401], [7.774, 7.014, 10.352], [2.434, 2.727, 11.89], [0.621, 7.326, 6.25], [3.984, 5.408, 9.66], [6.865, 4.652, 9.985], [5.196, 9.466, 10.08], [6.696, 9.416, 10.693], [2.228, 7.192, 6.039], [0.23, 9.028, 11.695], [4.264, 2.882, 6.2], [7.805, 0.562, 6.254], [8.265, 0.832, 7.799], [9.128, 2.05, 10.875], [6.129, 2.115, 9.998], [5.998, 6.146, 14.613], [6.435, 10.212, 6.25], [4.238, 3.925, 7.458], [1.442, 6.414, 11.605], [4.31, 6.599, 7.338], [1.093, 6.51, 10.032], [3.308, 7.849, 7.048], [1.126, 3.494, 11.419], [1.116, 7.834, 9.089], [9.787, 0.775, 10.08], [7.058, 3.302, 5.937], [8.055, 8.588, 10.449], [3.044, 6.685, 11.734], [5.545, 3.432, 5.321], [0.199, 7.421, 7.834], [7.998, 1.629, 11.921], [1.781, 3.693, 19.613], [4.52, 1.958, 18.055], [4.256, 3.726, 22.158], [0.374, 3.729, 23.633], [5.804, 8.987, 19.639], [3.329, 7.314, 18.146], [5.672, 5.481, 21.675], [3.142, 5.476, 21.87], [2.816, 0.225, 23.681], [9.372, 8.617, 17.964], [6.92, 1.975, 23.259], [0.767, 5.589, 19.587], [8.393, 5.476, 21.871], [6.921, 8.974, 23.259], [4.605, 5.374, 18.052], [4.534, 9.115, 18.113], [9.756, 0.17, 19.942], [8.065, 7.224, 23.682], [5.625, 3.729, 23.631], [5.669, 1.979, 21.673], [3.303, 3.714, 18.243], [1.671, 8.974, 23.26], [7.778, 5.707, 12.612], [9.761, 7.184, 20.104], [1.671, 5.475, 23.261], [4.257, 7.226, 22.16], [8.543, 6.439, 15.127], [7.498, 2.14, 17.918], [1.67, 1.975, 23.259], [0.375, 0.229, 23.632], [0.934, 1.34, 15.171], [9.508, 3.726, 22.159], [9.507, 7.228, 22.159], [0.374, 7.23, 23.635], [0.42, 1.98, 21.675], [9.776, 3.715, 19.835], [7.038, 3.748, 19.74], [9.912, 7.446, 16.032], [5.97, 5.492, 19.498], [3.143, 8.975, 21.871], [10.069, 9.075, 14.982], [8.62, 3.78, 18.185], [8.066, 0.225, 23.681], [10.1, 6.096, 17.904], [8.478, 0.257, 17.869], [4.535, 3.69, 20.008], [2.815, 7.223, 23.683], [3.142, 1.978, 21.87], [1.802, 7.306, 19.774], [8.392, 8.976, 21.871], [3.248, 0.2, 18.501], [2.817, 3.725, 23.684], [2.088, 5.578, 17.969], [9.506, 0.227, 22.157], [4.556, 7.213, 19.96], [5.97, 2.037, 19.477], [4.539, 0.283, 20.078], [4.256, 0.227, 22.158], [5.624, 0.23, 23.631], [0.422, 5.48, 21.676], [8.393, 1.977, 21.869], [5.624, 7.229, 23.634], [0.561, 8.966, 19.522], [0.421, 8.979, 21.675], [0.928, 6.382, 15.512], [4.323, 8.704, 13.481], [6.921, 5.475, 23.26], [5.671, 8.979, 21.676], [2.009, 1.76, 17.94], [7.333, 8.21, 13.639], [8.067, 3.725, 23.683], [0.645, 1.851, 19.568], [0.865, 2.333, 16.571], [1.555, 9.999, 14.532], [7.082, 7.476, 19.46], [1.944, 9.085, 17.965], [8.122, 10.107, 14.013], [4.043, 6.774, 14.341], [7.79, 10.284, 16.149], [8.646, 7.029, 18.715], [6.025, 0.35, 12.994], [3.577, 2.793, 13.603], [10.226, 3.792, 16.759], [2.206, 3.668, 16.375], [10.074, 1.547, 17.799], [10.254, 2.753, 11.782], [6.263, 1.759, 11.755], [3.649, 7.419, 16.249], [7.663, 5.55, 18.16], [6.991, 0.077, 19.263], [1.042, 5.028, 16.574], [1.812, 0.182, 19.939]]}, "structure_after_r2SCAN": {"cell_angstrom": [10.5, 10.5, 29.0], "elements": "O Si Si O O Si Si O O Si O O Si O O O O O Si O O O O O O O O O Si O O Si O O O Si Si O O O Si O O O Si O O Si O O Si Si Si O Si O O O O Si O O Si Si Si O Si Si O O O O O O Hf O Hf Hf O O O O Hf Hf O Hf O O O O O O Hf Hf O O Hf Hf O O Hf O O Hf Hf O O O O Hf Hf O O Hf O O Hf O O O O O Hf O O Hf O Hf O Hf O O O O Hf O O O Hf O O O O Hf Al Bi O O Bi Bi O Al O Bi O O O O Al O O O Al O", "tags": "01110100000101101000111101010101000000001111011110100011100101011101100111221122212122111222121122112212222111121121112212121211122222121122112111111111111111111111", "positions_angstrom": [[0.079, 10.281, 7.668], [7.06, 5.747, 11.097], [7.438, 6.506, 13.908], [1.148, 3.656, 9.814], [1.404, 2.57, 7.464], [7.057, 3.16, 9.187], [5.028, 10.358, 7.032], [2.867, 2.865, 5.354], [10.083, 4.404, 7.688], [9.795, 4.608, 6.076], [2.537, 8.238, 8.436], [3.503, 0.579, 13.557], [1.362, 2.436, 5.843], [9.1, 8.944, 11.626], [4.286, 10.094, 11.2], [9.0, 10.304, 5.509], [5.37, 2.937, 12.59], [5.268, 10.115, 8.612], [1.043, 3.939, 8.264], [8.203, 4.44, 5.725], [8.701, 9.099, 9.055], [5.557, 6.173, 11.612], [8.623, 2.956, 9.641], [0.758, 8.996, 10.12], [4.459, 1.349, 6.729], [0.73, 10.217, 12.539], [0.972, 0.906, 5.452], [4.74, 7.89, 9.848], [0.024, 10.211, 6.031], [1.22, 4.952, 12.15], [4.045, 9.175, 6.499], [4.601, 10.092, 12.827], [6.815, 3.069, 7.508], [0.403, 8.743, 5.509], [2.076, 5.134, 7.869], [9.358, 0.05, 8.72], [3.682, 5.298, 8.091], [0.218, 3.483, 5.316], [10.279, 6.094, 5.627], [7.656, 1.917, 5.39], [4.334, 6.577, 10.659], [0.723, 7.592, 12.376], [7.794, 6.988, 10.341], [2.5, 2.686, 11.847], [0.621, 7.326, 6.25], [3.976, 5.375, 9.665], [6.84, 4.644, 9.932], [5.211, 9.419, 10.048], [6.702, 9.389, 10.684], [2.228, 7.192, 6.039], [0.229, 8.993, 11.651], [4.264, 2.882, 6.2], [7.805, 0.562, 6.254], [8.265, 0.832, 7.799], [9.176, 2.065, 10.882], [6.18, 2.085, 10.008], [6.05, 6.047, 14.6], [6.435, 10.212, 6.25], [4.238, 3.925, 7.458], [1.489, 6.417, 11.571], [4.31, 6.599, 7.338], [1.097, 6.488, 10.014], [3.308, 7.849, 7.048], [1.196, 3.481, 11.406], [1.122, 7.815, 9.074], [9.8, 0.782, 10.075], [7.058, 3.302, 5.937], [8.056, 8.564, 10.423], [3.075, 6.8, 11.66], [5.545, 3.432, 5.321], [0.199, 7.421, 7.834], [8.061, 1.634, 11.942], [1.772, 3.461, 19.451], [4.499, 1.717, 17.871], [4.251, 3.483, 21.974], [0.37, 3.485, 23.448], [5.791, 8.754, 19.453], [3.318, 7.082, 17.983], [5.667, 5.238, 21.491], [3.137, 5.232, 21.686], [2.811, -0.019, 23.497], [9.377, 8.427, 17.813], [6.915, 1.732, 23.074], [0.745, 5.367, 19.405], [8.388, 5.233, 21.686], [6.916, 8.731, 23.075], [4.611, 5.13, 17.885], [4.509, 8.884, 17.946], [9.75, -0.057, 19.768], [8.06, 6.981, 23.498], [5.62, 3.486, 23.446], [5.664, 1.735, 21.489], [3.285, 3.487, 18.074], [1.666, 8.73, 23.076], [7.791, 5.591, 12.555], [9.729, 6.935, 19.923], [1.666, 5.231, 23.077], [4.253, 6.983, 21.976], [8.595, 6.308, 15.044], [7.46, 1.895, 17.754], [1.666, 1.732, 23.074], [0.37, -0.015, 23.448], [0.89, 1.192, 15.025], [9.503, 3.482, 21.974], [9.502, 6.984, 21.975], [0.369, 6.987, 23.45], [0.415, 1.736, 21.491], [9.762, 3.482, 19.672], [7.02, 3.505, 19.562], [9.995, 7.306, 15.886], [5.98, 5.265, 19.312], [3.138, 8.732, 21.686], [10.104, 8.964, 14.879], [8.605, 3.509, 18.019], [8.061, -0.019, 23.497], [10.14, 5.95, 17.715], [8.471, 0.036, 17.738], [4.521, 3.441, 19.828], [2.811, 6.979, 23.499], [3.137, 1.734, 21.685], [1.783, 7.079, 19.613], [8.388, 8.733, 21.686], [3.229, -0.032, 18.31], [2.812, 3.482, 23.5], [2.088, 5.342, 17.82], [9.502, -0.017, 21.973], [4.556, 6.974, 19.788], [5.944, 1.795, 19.293], [4.519, 0.047, 19.893], [4.251, -0.017, 21.974], [5.619, -0.013, 23.447], [0.417, 5.237, 21.492], [8.388, 1.734, 21.684], [5.619, 6.986, 23.45], [0.551, 8.731, 19.337], [0.416, 8.736, 21.49], [0.989, 6.218, 15.349], [4.462, 8.663, 13.531], [6.916, 5.231, 23.076], [5.666, 8.736, 21.492], [1.987, 1.55, 17.769], [7.369, 8.084, 13.552], [8.062, 3.481, 23.499], [0.64, 1.628, 19.395], [0.845, 2.166, 16.423], [1.594, 9.893, 14.406], [7.072, 7.256, 19.228], [1.91, 8.845, 17.774], [8.15, 9.973, 13.924], [4.124, 6.672, 14.181], [7.75, 10.051, 16.048], [8.647, 6.806, 18.503], [6.045, 0.328, 12.919], [3.627, 2.728, 13.567], [10.233, 3.623, 16.636], [2.201, 3.471, 16.201], [10.038, 1.373, 17.644], [10.31, 2.772, 11.785], [6.335, 1.764, 11.756], [3.647, 7.181, 16.111], [7.696, 5.298, 18.005], [6.98, -0.158, 19.119], [1.051, 4.849, 16.394], [1.804, -0.053, 19.746]]}, "run_times": ["melt and quench of 2 cells with the learned potential PET-MAD, 64 runs (164 atoms): 3,528 to 5,524 s each on 4 vCPUs (AMD EPYC).", "r²SCAN relaxation, 128 runs (164 atoms): 132 to 892 s each on 16 vCPUs (AMD EPYC, Intel Xeon).", "HSE06 single point, 4 runs (164 atoms): 434 to 742 s each on 16 vCPUs (AMD EPYC, Intel Xeon)."]}